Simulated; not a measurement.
{"formula": "WRuZn", "space_group": "P4/nmm", "property": "optical response and colour of a metal", "method": {"name": "r²SCAN", "program": "dft", "known_error": "In our tests on 21 metals, its reflectance near 633 nm missed the measured one by 4 percentage points in the median, but by 19 to 28 in copper, TiN and AuAl₂, and in an earlier test by 38 in VN."}, "notes": ["The spectrum is that of independent particles, without local fields or spin–orbit coupling. The free electrons' damping isn't calculated, but taken as 0.1 eV. The transitions between bands are smeared by 0.1 eV, and their lifetimes, which would smooth peaks and dips, are left out.", "A reflectance is a flat surface's at normal incidence, and the colour is that of its mirror reflection in daylight. They and ε are means over polarisations. The film is free-standing and has that mean ε, and the sunlight is AM1.5G. The sphere is far smaller than the wavelength, and a value for a range is a mean over photon energy. The dip is the lowest clear local minimum from 390 to 750 nm, and its place is only rough.", "The lowest plasmon is taken as the first energy at which ε₁ rises through zero with an ε₂ under 2, or under 5 if that zero is sharp. The strongest peak of energy loss can lie far higher. Over 8 eV ε₁ often grazes zero, so the plasmon can be many eV wide, and another zero could have counted. Its energy hasn't been tested against measurement."], "structure": {"origin_choice": 2, "cell": {"a": 3.106, "c": 8.957}, "sites": [["W", "2c", 0.25, 0.25, 0.0931], ["Ru", "2c", 0.25, 0.25, 0.7489], ["Zn", "2c", 0.25, 0.25, 0.4254]], "relaxed_in": "r²SCAN", "starting_structure": "a calculated one from the Alexandria database"}, "values": {"unscreened_plasma_energy_of_free_electrons_eV": 3.27, "least_unscreened_plasma_energy_over_polarisations_eV": 1.53, "polarisation_of_plasmon_and_onset": "across c", "lowest_plasmon_eV": 15.94, "interband_onset_eV": null, "reflectance_percent": {"450 nm": 61, "550 nm": 56, "633 nm": 54, "650 nm": 55}, "permittivity_at_633_nm": {"ε1": 14, "ε2": 27}, "dip_in_reflectance": {"wavelength_nm": 600, "reflectance_percent": 54}, "interband_ε2": {"0.5 eV": 15, "0.75 eV": 22, "1 eV": 24, "1.25 eV": 31, "1.5 eV": 41, "2 eV": 27, "3 eV": 31, "5 eV": 14}, "colour_CIELAB": {"L*": 80, "a*": -1, "b*": -4, "C*": 4}, "sunlight_absorbed_by_an_opaque_piece_percent": 42, "daylight_through_a_10_nm_film_percent": 13, "width_of_hyperbolic_range_eV": 0.13, "absorption_of_a_small_sphere_in_water_um2_per_um3": {"400 to 700 nm": 7.0, "700 to 1350 nm": 2.4}, "mean_interband_ε2_from_800_to_2500_nm": 27}, "ground_state": {"method": "r²SCAN", "program": "dft", "energy_above_hull_meV_per_atom": 66, "magnetic_order": "none"}, "notes_on_the_results": {"notes": ["The free electrons' plasma energy is 3.27 eV (3.9 across c and 1.5 along c). The plasmon is given for light polarised across c, where the crystal conducts best. That polarisation's ε₁ first rises through zero at 0.55 eV, but with an ε₂ of 28 that is too damped to count as a plasmon. The lowest zero that is sharp, or has little loss, is the plasmon at 15.94 eV.", "Up to 8 eV, the mean ε₂ of the transitions between bands has local peaks of 41 at 1.5 eV and 36 at 2.5 eV. For light polarised across c, the ε₂ of the transitions between bands is already over 1 at 0.3 eV, the lowest energy that is looked at, so no onset is given. A clear window, in which it stays under 1 just above the plasmon, is looked for only where the plasmon lies under 5 eV.", "The absorption of a small sphere of it in water has no strong, clear peak between 0.5 and 5 eV, but rises to 38 μm² per μm³ by 5 eV. The sphere's plasmon needs ε₁ near −3.5 and a small ε₂.", "From 0.3 eV, the lowest energy that is looked at, to 0.43 eV the crystal is hyperbolic: ε₁ is negative for one polarisation and positive for another, and in both larger in size than ε₂. The loss matters least at 0.33 eV, where ε is −91 + 56i across c and 26 + 16i along c. Its upper end is set by the negative ε₁, and just beyond it ε is −30 + 32i across c."]}, "run_times": {"this_property": ["r²SCAN single point with independent-particle optics (6 atoms, 726 k-points, 363-point k-mesh for the optics, 91 bands, k·p interpolation between the k-points): 49 s on 4 vCPUs (AMD EPYC)."]}}